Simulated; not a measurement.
{"formula": "RhPdAs", "space_group": "P-62m", "property": "relaxed structure and formation energy", "method": {"name": "r²SCAN", "program": "dft", "known_error": "On compounds other than oxides and halides in our tests, it missed measured formation enthalpies by 0.06 eV per atom and volumes by 1.6% on average. Its competing phases and elements may have used any of our builds. Put on one zero, their energies agreed within 0.13 meV per atom in nine of ten, but about one magnetic run in fifty ended in another state."}, "notes": ["A learned potential took the relaxation's first steps, and DFT finished it. No distortion of lower symmetry was looked for, except any that an order of spins or orbitals brings, so the crystal may be unstable against one.", "The hull is built from a list of measured and predicted phases of these elements, in the same method. Most of those were relaxed by a learned potential and then loosely by DFT, which in a few left the potential's cell as it was.", "In our tests the cohesive energies of 22 transition metals missed by 0.4 eV per atom on average, and a compound carries its elements' errors in proportion.", "The states at the Fermi level are averaged over about 0.1 eV.", "A label such as As1 counts that element's sites, in the structure's order.", "The formation energy is relative to fcc Rh, fcc Pd (ferromagnetic in r²SCAN, unlike the real metal; the moments lower that metal by about 10 meV per Pd atom) and black As (not its usual form)."], "structure": {"cell": {"a": 6.452, "c": 3.709}, "sites": [["Rh", "3f", 0.2641, 0, 0], ["Pd", "3g", 0.6035, 0, 0.5], ["As", "1b", 0, 0, 0.5], ["As", "2c", "1/3", "2/3", 0]], "relaxed_in": "r²SCAN", "before_relaxation": {"source": "a calculated one from the Alexandria database", "space_group": "P-62m", "cell": {"a": 6.51, "c": 3.735}, "sites": [["Rh", "3f", 0.2635, 0, 0], ["Pd", "3g", 0.6026, 0, 0.5], ["As", "1b", 0, 0, 0.5], ["As", "2c", "1/3", "2/3", 0]]}}, "values": {"formation_energy_eV_per_atom": -0.484, "energy_above_hull_meV_per_atom": 9, "cohesive_energy_eV_per_atom": 4.62, "band_gap_eV": 0.0, "states_at_fermi_level_per_eV_per_atom": 0.24, "unenhanced_sommerfeld_coefficient_mJ_per_K2_per_mol_of_atoms": 0.57, "density_g_per_cm3": 10.59, "volume_Å3_per_atom": 14.86, "magnetic_order": "none", "dimensions_of_bonding": 3, "is_polar": false, "nearest_neighbours_Å": {"Rh–As": 2.41, "Pd–As": 2.56}, "neighbours": {"Rh": "4 As (2 at 2.41 and 2 at 2.52 Å), 6 Pd (2 at 2.87 and 4 at 2.92 Å) and 2 Rh at 2.95 Å [RhAs₄ tetrahedron, angles 95 to 115°]", "Pd": "5 As (1 at 2.56 and 4 at 2.71 Å) and 6 Rh (2 at 2.87 and 4 at 2.92 Å)", "As1": "6 Rh at 2.52 Å and 3 Pd at 2.56 Å [AsRh₆Pd₃ tricapped trigonal prism]", "As2": "3 Rh at 2.41 Å and 6 Pd at 2.71 Å"}, "shortest_distances_of_other_pairs_Å": {"Pd–Pd": 3.43}, "lowest_mixture_of_other_formulas": [{"formula": "Pd3As", "space_group": "I-4", "share_of_atoms": 0.444, "formation_energy_eV_per_atom": -0.368, "structure_is_from": "the Materials Project"}, {"formula": "Rh2As", "space_group": "Fm-3m", "share_of_atoms": 0.444, "formation_energy_eV_per_atom": -0.525, "structure_is_from": "the Materials Project"}, {"formula": "RhAs2", "space_group": "P2_1/c", "share_of_atoms": 0.111, "formation_energy_eV_per_atom": -0.568, "structure_is_from": "the Materials Project"}], "energy_above_that_mixture_meV_per_atom": -24}, "notes_on_the_results": {"notes": ["Through its 4 As, Rh shares edges with 2 Rh and 6 Pd, and corners with 10 Rh (Rh–As–Rh 95 to 140°) and 6 Pd. Through its 5 As, Pd shares edges with 6 Rh and 6 Pd, and corners with 6 Rh and 10 Pd (Pd–As–Pd 120 to 137°).", "The crystal lies 9 meV per atom above another structure of this formula, one from our own calculations in space group Pnma. That structure has a formation energy of −0.493 eV per atom and 15.0 Å³ per atom, and is listed with 12 atoms in its primitive cell. On its own mesh of k-points, that structure's gap is zero in r²SCAN.", "No lower state came from starting with parallel spins.", "Its electrons could fill whole bands, but these overlap the next by at least 0.99 eV."]}, "run_times": {"relaxation_and_ground_state": ["The learned potential PET-MAD, first guess at the structure, which DFT may not use (9 atoms): 10 s on 4 vCPUs (AMD EPYC).", "r²SCAN single point, 5 runs (9 atoms): from 11 s (360 k-points, light settings) to 29 s (360 k-points, spin-polarised, light settings) on 4 vCPUs (Intel Xeon), summing to 1.7 min.", "r²SCAN relaxation (9 atoms, 360 k-points, 6 steps): 37 s on 4 vCPUs (Intel Xeon).", "r²SCAN relaxation (9 atoms, 832 k-points, 4 steps): 9 s on 16 vCPUs (AMD EPYC).", "r²SCAN single point with band energies (9 atoms, 396 k-points, bands at 148 k-points): 52 s on 4 vCPUs (Intel Xeon).", "Together these used 16 vCPU-minutes."]}}